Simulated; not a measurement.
{"film": "amorphous InGaZnO₄", "defect": "one H in an oxygen vacancy", "method": "Plane-wave PAW DFT in VASP 6.6.1, with the potentials In_d, Ga_d_GW, Zn, O and H, at 450 eV, in a periodic amorphous cell of about 72 metal atoms, made self-consistent at the one k-point (¼, ¼, ¼). Each run begins with a rough one in PBEsol, which in a charged cell gives a BRMIX warning, as it starts from neutral atoms. Every run is a single point at a structure that r²SCAN relaxed in our DFT code, in a cell that a learned potential had quenched. A defect's structure is a minimum from a search about one site. It needn't be the lowest there, nor its charge the stable one. The cell has one defect for about 100 O, and a uniform background cancels any charge. Its O are matched to the perfect film's by the least movement, which also names any vacant site, and a distance from the defect is from the nearest of that site and its H. r²SCAN and LAK are meta-GGAs, and HSE06 is a screened hybrid. A shift is a core electron's binding energy, as XPS sees it, less its element's mean in the perfect cell. An initial-state shift has no hole, and is that of the depth of r²SCAN's 1s level, for the metals too. A shift with the hole comes from the cost in total energy of taking an electron from one atom's O 1s, In 3d, Ga 2p or Zn 2p shell and out of the cell, while the valence electrons relax, without spin, and the atoms and the other core electrons are held. That cost less the 1s level's depth is set against its mean over eight O, or two atoms of that metal, drawn at random from the perfect cell, and the difference is added to the initial-state shift. A defect's cell is aligned with the perfect one on the levels of the half of the atoms that lie furthest from the defect. The atoms described are any hydroxyl's O, the nearest metal to any H on metal and, where electrons are trapped, the nearby metal or pair of metals whose spheres gain most s electrons in r²SCAN. Beside an H, those must also match the metals that hold the electrons in our DFT code. If that leaves no O or no metal, the most changed one is added, which is that within 4 Å whose 1s level the defect moves most, up or down. In, Ga and Zn count as bonded to O within 2.65, 2.35 and 2.5 Å, and to H within 2.45, 2.2 and 2.25, and H to O within 1.3.", "film's_making": "The film is modelled by 8 cubic, periodic and stoichiometric cells of 168 atoms, with no surface and no hydrogen of their own. A learned potential cooled each from a melt, at 10 K/ps from 1,900 to 700 K, at no pressure. r²SCAN relaxed the cells to zero pressure, though a cube keeps a shear stress of about 1 GPa, and aged them: it put a vacancy (neutral, and +2) or a proton at each O, or a hydride beside each metal atom, relaxed, undid that and relaxed again, and kept any form that was over 0.04 eV lower with no O–O or metal–metal bond. A wider search can still find lower ones. A sputtered or ALD film isn't made so, and its structure may differ.", "known_errors": "An initial-state shift can have the wrong sign beside a defect: in our first 450 or so defects, r²SCAN's hole added 0.4 to 1.0 eV at a hydroxyl, and took 0.3 to 1.0 eV from a metal with trapped electrons, 0.2 ± 0.1 from a hydride's metal and 0.1 ± 0.2 from an O beside a vacancy. Beside a charged defect that was alone, with no free carriers, the shifts would be roughly 0.2 eV higher for each positive charge and lower for each negative one, which can be 100% of them, and that isn't added. The few drawn atoms leave the zero of the shifts with a hole unsure by about 0.04 eV, or 8% of a shift of 0.5 eV. In five defects' cells, a cutoff of 600 eV or four k-points moved r²SCAN's shifts by at most 0.01 eV, or 2% of their mean size. Between gases, such shifts were within about 5% of those of PySCF with all electrons, though each metal had only two or three gases. No larger cell was tried, and no second code has repeated a film.", "lab_check": "Against hydroxyls' measured O 1s shifts in eight crystalline hydroxides and oxyhydroxides, r²SCAN's were 14% (0.16 eV) off on average, mostly too small, which passes our bar of 25%. LAK's and HSE06's were 12% off. In amorphous InGaZnO₄, ZnGa₂O₄ and ZnAl₂O₄, seven separations of O 1s from a metal's line, less the same in that metal's own oxide, were 92% (0.23 eV) off in r²SCAN, which misses that bar, though the sources themselves scatter by 0.1 to 0.3 eV. The shifts of metal–metal bonds in GaSe and InSe had the right sign and were 33% too small, but are too few for a test. No shift at a vacancy or a hydride was checked.", "series": "XPS shifts: single H atoms in oxygen vacancies in amorphous InGaZnO₄", "cell": {"name": "cell 1, site 98, from a later search", "atoms_with_no_defect": "In24 Ga24 Zn24 O96", "side_Å": 12.93, "film's_density_g/cm³": 5.84}, "charge": "−1", "hydrogen_is": "H on metal", "metals_about_the_vacant_site_in_the_perfect_film": "InGaZn", "atoms_within_4_Å_of_the_defect_or_described_below,_by_their_numbers_in_this_cell,_xyz_in_Å": "the vacant site: -0.96 -1.09 1.29; H 167: 0.00 0.00 0.00; Ga 42: -1.08 -0.48 -0.96; Zn 59: 0.42 -1.01 2.30; In 15: -1.29 -2.92 1.46; O 111: 1.94 -0.26 1.25; Ga 31: -3.19 -0.88 2.57; O 158: -0.45 2.45 0.85; O 125: 1.64 -1.25 -1.67; O 112: -1.87 -2.12 -1.09; O 140: -2.73 0.85 2.10; O 162: -2.67 0.55 -0.76; Zn 63: 1.11 0.38 -2.58; O 130: -3.73 -1.78 1.09; O 165: -0.84 0.15 -2.75; O 150: -0.11 0.69 3.43; Ga 35: 0.73 2.80 -0.46; Ga 39: 2.72 -1.10 -0.22; O 78: 1.83 1.85 -1.54; Ga 41: -1.16 1.80 2.38; O 163: -2.34 -1.45 4.10; O 108: 0.20 -4.09 0.48; O 124: 1.24 -2.19 3.62; Zn 53: -3.88 -1.12 -0.83; In 3: -2.31 1.75 -2.46; O 96: -0.85 -4.38 3.21; O 144: -2.83 -4.45 1.43; O 72: -0.71 3.52 -1.43", "about_this_form": ["In r²SCAN this form's highest filled level lies over the conduction edge or within 0.3 eV of it, so in a larger cell the band may take its electrons.", "Its H is bonded as at charge +1, and metals nearby trap the two further electrons. Except in Ga-rich films with no In, such forms nearly always lie over their site's form at +1 in HSE06, even with the Fermi level at the conduction edge."], "atoms": [{"line": "O 1s of atom 165", "is": "the most changed O within 4 Å", "neighbours_(and_how_many_O_each_metal_has)": "Ga at 1.91 Å (3 O), Zn at 1.97 Å (4 O), In at 2.20 Å (6 O), Zn at 2.24 Å (5 O)", "from_the_defect_Å": 2.88, "in_the_perfect_film": "Ga at 1.86 Å (5 O), Zn at 1.89 Å (4 O), In at 2.09 Å (5 O)", "moved_from_there_Å": 0.73, "initial-state_shift_in_r²SCAN_eV": 0.01, "of_which_the_change_from_the_perfect_film_eV": 0.52, "shift_with_the_hole_eV": {"r²SCAN": -0.09, "LAK": -0.09, "HSE06": -0.11}}, {"line": "Ga 2p of atom 42", "is": "the nearest metal to an H on metal", "neighbours": "O at 1.83, 1.90 and 1.91 Å; H at 1.52 Å; nearest metal Zn at 2.85 Å", "from_the_defect_Å": 1.52, "in_the_perfect_film": "O at 1.86, 1.88, 1.89, 2.09 and 2.11 Å; nearest metal Zn at 2.96 Å", "moved_from_there_Å": 0.59, "initial-state_shift_in_r²SCAN_eV": -0.19, "of_which_the_change_from_the_perfect_film_eV": -0.18, "shift_with_the_hole_eV": {"r²SCAN": -0.33, "LAK": -0.36, "HSE06": -0.39}}, {"line": "In 3d of atom 15", "is": "a metal with a share of the trapped electrons", "neighbours": "O at 2.14, 2.18 and 2.33 Å; nearest metal Zn at 2.70 Å", "from_the_defect_Å": 1.86, "in_the_perfect_film": "O at 2.07, 2.11, 2.12, 2.25, 2.30 and 2.41 Å; nearest metal Ga at 3.04 Å", "moved_from_there_Å": 0.62, "s_electrons_gained_in_r²SCAN": 0.2, "initial-state_shift_in_r²SCAN_eV": -0.23, "of_which_the_change_from_the_perfect_film_eV": 0.03, "shift_with_the_hole_eV": {"r²SCAN": -0.79, "LAK": -0.8, "HSE06": -0.9}}], "other_atoms_within_4_Å": {"columns": "the atom (and its neighbours), its distance from the defect in Å, its initial-state shift in r²SCAN, and the change in that from the perfect film, in eV", "rows": ["Zn 59 (3 O, was 4 O) 1.72 0.41 0.66", "O 111 (InGaZn) 2.32 0.00 0.09", "Ga 31 (4 O) 2.59 -0.26 -0.22", "O 158 (InGa2, was Ga3) 2.63 -0.25 -0.31", "O 125 (GaZn2) 2.66 -0.19 0.01", "O 112 (Ga2Zn, was InGa2Zn) 2.75 -0.13 0.05", "O 140 (InGa2, was InGa2Zn) 2.75 0.08 -0.06", "O 162 (In2GaZn) 2.82 -0.21 0.10", "Zn 63 (4 O) 2.84 -0.21 0.29", "O 130 (GaZn2, was InGaZn2) 2.86 -0.36 -0.29", "O 150 (In2GaZn) 2.91 0.49 0.14", "Ga 35 (4 O) 2.93 0.04 0.07", "Ga 39 (4 O) 2.94 -0.01 0.13", "O 78 (InGaZn) 3.02 0.34 0.28", "Ga 41 (4 O) 3.10 -0.23 -0.17", "O 163 (InGaZn, was In2GaZn) 3.15 -0.31 -0.33", "O 108 (InGaZn) 3.31 -0.43 -0.10", "O 124 (In2Zn) 3.38 -0.41 -0.13", "Zn 53 (5 O) 3.61 -0.29 -0.02", "In 3 (6 O, was 5 O) 3.81 -0.34 0.19", "O 96 (In3Zn) 3.81 -0.64 -0.16", "O 144 (In2Zn2) 3.85 -0.37 0.01", "O 72 (In3Ga, was In2Ga) 3.87 0.16 -0.04"]}, "initial-state_shifts_in_r²SCAN_of_the_cell's_95_O": {"mean_change_from_the_perfect_film_of_the_16_within_4_Å_eV": -0.01, "greatest_eV": {"here": 0.81, "at_the_same_sites_in_the_perfect_film": 0.9}, "number_over_+0.8_eV": {"here": 1, "at_the_same_sites_in_the_perfect_film": 1}}, "rough_addition_to_the_shifts_beside_the_defect_if_it_were_alone,_with_no_background_or_free_carriers,_as_a_point_charge_in_the_film's_calculated_static_permittivity_eV": -0.2, "mean_seconds_for_one_hole_on_16_vCPUs,_with_the_last_two_starting_from_r²SCAN's_orbitals": {"the start in PBEsol": 262, "r²SCAN": 431, "LAK": 524, "HSE06": 2693}, "run_times": ["r²SCAN ground state, with core levels and field gradients, in VASP, 2 runs (168 atoms): 577 to 703 s each on 16 vCPUs (AMD EPYC).", "single points with a core hole in r²SCAN, then LAK, then HSE06, in VASP, 3 runs (168 atoms): 3,776 to 4,170 s each on 16 vCPUs (AMD EPYC, Intel Xeon).", "LAK ground state, with core levels and field gradients, in VASP (168 atoms): 525 s on 16 vCPUs (AMD EPYC).", "HSE06 ground state, with core levels and field gradients, in VASP (168 atoms): 3,565 s on 16 vCPUs (AMD EPYC)."]}